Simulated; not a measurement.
{"material": "amorphous Al₂SiO₅", "nominal_atomic_percent": {"Al": 25.0, "O": 62.5, "Si": 12.5}, "how_its_cells_were_made": "The learned potential PET-MAD-S 1.6 cooled 6 melts of about 96 atoms (starting temperature 3400 to 4400 K) at 76 to 96 K/ps, with its pressure corrected to DFT's, to 45% of their starting temperature, and then to 300 K in a few ps. VASP, in r²SCAN+rVV10 without spin, then relaxed each glass's atoms and volume at 0 K. Springs kept the hot anions from pairing. So fast a quench leaves more disorder than a real glass has, and the composition may really crystallise or unmix.", "cells": 6, "density": {"method": "The volume that VASP's r²SCAN+rVV10 gave after the learned potential's quench.", "known_error": "It was 4% from the measured density (root mean square) in 45 oxide glasses and dense films.", "g_per_cm3": 2.97}, "thermal_conductivity": {"method": "Calculated by the harmonic theory of Allen and Feldman, in r²SCAN+rVV10 without spin, by our plane-wave PAW DFT code. That relaxed each cell's atoms again at its volume, to 0.003 eV/Å, and found its force constants by perturbation theory, at 500 eV and Γ. They were interpolated to 4×4×4 wavevectors, with the long-ranged forces of the Born charges. A mode's diffusivity sums its couplings to the others by the heat flux, and we gave that sum's delta function a Gaussian's standard deviation of 1.6 meV, which is four spacings of the lower half of the modes. The modes have Bose–Einstein statistics, and the structure is frozen at every temperature. Anharmonicity, the long free paths of sound waves, any electrons' heat and a film's interfaces are left out.", "known_error": "It usually reads low, and it failed its check on films. For about 55 bulk oxide glasses at room temperature, it gave a median 0.8 of the measured value, and 0.65 to 1.1 for eight in ten. About a quarter of those were measured as diffusivities, which we multiplied by our own heat capacities. For 19 oxide and nitride films the median was 0.8 too, but that range was 0.5 to 1.6, and it predicted the changes between one laboratory's films no better than assuming none. In–Zn and In–Ga–Zn oxides read 0.45 to 0.75, and no oxide of Hf or Zr could be checked. Other temperatures are nearly unchecked, and the cold values can be much lower still, as Si₃N₄'s was at 100 K.", "numerical_tests": "In tests on three to fourteen oxide cells each, other k-points, a higher cutoff or HSE06 moved the value at 300 K by under 2%. Twice the atoms moved Al₂O₃'s by 2%, and SiO₂'s by −1 ± 8%. VASP's force constants, with our own sum, agreed within 3% in two cells.", "cautions": ["Some of these results are doubtful; see the notes after them."], "at_300_k_w_per_m_k": 1.27, "its_standard_error_over_the_cells": 0.02, "by_cell_at_300_k_w_per_m_k": {"1": 1.2, "2": 1.33, "3": 1.3, "4": 1.27, "5": 1.29, "6": 1.25}, "thermal_diffusivity_at_300_k_mm2_per_s": 0.559, "by_temperature_w_per_m_k": {"100 K": 0.513, "150 K": 0.792, "200 K": 1.0, "250 K": 1.16, "300 K": 1.27, "400 K": 1.43, "500 K": 1.52, "600 K": 1.57}, "notes_on_the_results": {"cautions": ["In cell 3, some interpolated modes away from Γ are imaginary, and are left out.", "In cell 4, halving or doubling the Gaussian changes the value at 100 K by 10%."]}}, "minimum_thermal_conductivity": {"method": "Cahill and Pohl's formula, for comparison, with the speeds of sound from Voigt's averages of VASP's r²SCAN+rVV10 elastic constants. For those a learned potential proposed how the ions follow a strain.", "known_error": "For about 75 oxides and nitrides, the value at 300 K was a median 1.0 times the measured one, and 0.7 to 1.6 for eight in ten. Such cells' Young's moduli average about a fifth under the measured ones, so the speeds are probably a tenth low.", "longitudinal_and_transverse_speeds_km_per_s": [7.27, 4.14], "at_300_k_w_per_m_k": 1.3, "at_high_temperature_w_per_m_k": 1.7}, "thermodynamics": {"method": "Our harmonic sums over the same r²SCAN+rVV10 modes of our DFT code, at constant volume.", "known_error": "They weren't checked against measurements. They leave out anharmonicity, expansion, the glass transition and the configurational entropy.", "heat_capacity_j_per_g_k": {"100 K": 0.231, "150 K": 0.4, "200 K": 0.547, "250 K": 0.669, "300 K": 0.768, "400 K": 0.91, "500 K": 1.0, "600 K": 1.06}, "vibrational_entropy_at_300_k_j_per_k_and_mole_of_atoms": 13.2, "zero_point_energy_mev_per_atom": 96.1}, "vibrations": {"method": "Our sums over the same harmonic r²SCAN+rVV10 modes and Allen–Feldman diffusivities of our DFT code, with the cells pooled. A participation ratio is 1 where all atoms share a mode's energy equally.", "known_error": "They weren't checked against measurements. In four cells of various glasses, VASP's wavenumbers agreed within about 5 cm⁻¹ (root mean square). So small a cell describes the lowest band poorly, and overstates a localised mode's participation ratio.", "columns": ["per cent of the modes", "their mean diffusivity in mm²/s", "per cent of the conductivity at 300 K", "their mean participation ratio at Γ", "per cent of the infrared intensity at Γ, by the Born charges of every cell"], "by_wavenumber_per_cm": {"0 to 100": [2.7, 1.235, 9.6, 0.4, 0.4], "100 to 200": [11.0, 0.749, 22.6, 0.49, 1.3], "200 to 300": [13.9, 0.648, 22.9, 0.48, 3.3], "300 to 400": [14.4, 0.548, 18.0, 0.49, 8.2], "400 to 500": [11.9, 0.463, 10.9, 0.48, 11.0], "500 to 600": [10.1, 0.42, 7.0, 0.42, 10.6], "600 to 700": [9.1, 0.344, 4.3, 0.35, 13.2], "700 to 800": [8.0, 0.28, 2.4, 0.3, 13.3], "800 to 900": [6.3, 0.223, 1.2, 0.19, 13.2], "900 to 1000": [4.4, 0.168, 0.5, 0.12, 6.9], "1000 to 1100": [4.7, 0.161, 0.4, 0.1, 9.8], "1100 to 1200": [3.0, 0.198, 0.2, 0.07, 7.8], "1200 to 1300": [0.5, 0.102, 0.0, 0.03, 1.0]}}, "dielectric_response": {"method": "Perturbation theory in r²SCAN+rVV10 by our DFT code, on a shifted 2×2×2 mesh, with the ions' part from the harmonic modes at Γ. One soft mode can dominate that part in a cell, so these are medians over every cell.", "known_error": "These weren't themselves checked against measurements. In 356 oxide cells both constants were a median 2% above those of a method in VASP, whose static constant erred by about 25% against measured oxides. That one was 1.6 to 1.8 times too high for five of nine films with much La or Zr, and only 0.4 to 0.6 of the four highest measured constants, those of Nb₂O₅, SrTa₂O₆, LaLuO₃ and a bismuth borate.", "electronic_dielectric_constant": 2.66, "static_dielectric_constant": 7.54, "mean_born_charges_e": {"Al": 2.79, "O": -1.76, "Si": 3.23}}, "run_times": ["r²SCAN+rVV10 relaxation, perturbation theory with a field and Allen–Feldman sums in our DFT code, 6 runs (96 atoms): 276 to 377 s each on 16 vCPUs (AMD EPYC)."]}